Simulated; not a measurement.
{"formula": "ZrAl2", "space_group": "P6_3/mmc", "property": "relaxed structure and ground state", "method": {"name": "rev-vdW-DF2", "program": "VASP 6.6.1", "in_general": "The crystal is relaxed with density functional theory in VASP, a plane-wave PAW code, using rev-vdW-DF2, a nonlocal van der Waals functional, with spin. DFT starts from a learned potential's guess (PET-MAD or PET-OMat) where that lies near the starting structure, and from the starting structure too where the guess goes far. A few collinear magnetic orders are tried wherever a moment survives, and the relaxation keeps the starting symmetry unless such an order lowers it. All this is at 0 K, for perfectly ordered crystals, without zero-point energy, spin–orbit coupling or a Hubbard U. VASP gives the energies, forces and stresses, and our own optimiser moves the atoms and the cell, with the stress corrected for the finite cutoff."}, "values": {"volume_Å3_per_atom": 17.55, "density_g_per_cm3": 4.58, "formation_energy_eV_per_atom": -0.545, "band_gap_eV": 0.0, "magnetic_order": "none"}, "structure": {"cell": {"a": 5.276, "c": 8.738}, "sites": [["Zr", "4f", "1/3", "2/3", 0.0648], ["Al", "2a", 0, 0, 0], ["Al", "6h", 0.8291, 0.6582, 0.25]], "relaxed_in": "rev-vdW-DF2", "starting_structure": "a calculated one from the Materials Project", "before_relaxation": {"space_group": "P6_3/mmc", "cell": {"a": 5.276, "c": 8.739}, "sites": [["Zr", "4f", "1/3", "2/3", 0.0651], ["Al", "2a", 0, 0, 0], ["Al", "6h", 0.8293, 0.6586, 0.25]]}}, "notes_on_the_results": {"notes": ["Relaxed ZrAl₂: space group P6_3/mmc, 12 atoms in the primitive cell, 17.55 Å³ per atom, 4.58 g/cm³", "Neighbours: Zr has 12 Al (6 at 3.09, 3 at 3.10 and 3 at 3.13 Å) and 4 Zr (1 at 3.24 and 3 at 3.25 Å). Al1 has 6 Al at 2.69 Å and 6 Zr at 3.10 Å [icosahedron]. Al2 has 6 Al (2 at 2.57, 2 at 2.69 and 2 at 2.70 Å) and 6 Zr (4 at 3.09 and 2 at 3.13 Å) [icosahedron].", "Formation energy: −0.545 eV per atom, from hcp Zr (space group P6_3/mmc) and fcc Al (space group Fm-3m).", "Magnetism: no moments. No lower state came from starting with parallel spins.", "Band gap (rev-vdW-DF2): none, so it is a metal. The density of states at the Fermi level, averaged over about 0.1 eV, is 0.34 per eV per atom."]}, "run_times": {"this_calculation": ["VASP, rev-vdW-DF2 single point, 4 runs (12 atoms): from 39 s (144 k-points, light settings) to 82 s (144 k-points, spin-polarised, light settings) on 16 vCPUs (AMD EPYC), summing to 3.8 min.", "The learned potential PET-OMat, finite-difference Hessian to precondition DFT's relaxation, 2 runs (12 atoms): 10 to 11 s each on 4 vCPUs (AMD EPYC).", "VASP, rev-vdW-DF2 relaxation, 2 runs (12 atoms): 2.4 min (144 k-points, 4 steps) and 2.5 min (320 k-points, 3 steps) on 16 vCPUs (AMD EPYC).", "VASP, rev-vdW-DF2 single point with band energies (12 atoms, 320 k-points, bands at 64 k-points): 99 s on 16 vCPUs (Intel Xeon).", "Together these used 2.8 vCPU-hours."]}}